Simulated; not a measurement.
{"formula": "Ti2Pt2InSb", "space_group": "I-42d", "property": "piezoelectric response", "method": {"name": "r²SCAN, from the Berry phases and stresses of strained cells, the Born charges and the vibrations at Γ, at 0 K", "program": "dft", "known_error": "In our tests of r²SCAN on three crystals like wurtzite, d₃₃ was 2 to 20% from the measured one, and a soft crystal's coefficients, or those whose electrons' and atoms' parts largely cancel, can be much further off."}, "notes": ["The coefficients are the independent ones of one domain, in Voigt's notation, with x along a and y in the plane of a and b. e is for a held strain, and d for a free crystal. Both change sign in the inverted crystal.", "The values leave out spin–orbit coupling.", "The remaining notes are on the crystal's structure and ground state.", "In an intermetallic compound, boride, carbide or silicide of a transition metal, the gap in r²SCAN can be too wide as well as too narrow.", "With spin–orbit coupling a gap in r²SCAN is usually too narrow, so it needn't be nearer the real one than the gap without."], "structure": {"cell": {"a": 6.185, "c": 12.414}, "sites": [["Ti", "8c", 0, 0, 0.245], ["Pt", "8d", 0.2559, 0.25, 0.125], ["In", "4a", 0, 0, 0], ["Sb", "4b", 0, 0, 0.5]], "relaxed_in": "r²SCAN", "starting_structure": "a calculated one from the Open Quantum Materials Database"}, "values": {"largest_longitudinal_e_C_per_m2": 0.6, "largest_longitudinal_d_pC_per_N": 4.5, "largest_shear_d_pC_per_N": 7.8, "size_of_hydrostatic_d_pC_per_N": 0.0, "largest_longitudinal_g_mV_m_per_N": 19.9, "largest_thickness_coupling_k2_percent": 0.7, "largest_shear_thickness_coupling_k2_percent": 1.8, "largest_clamped_film_e31f_C_per_m2": 0.58, "largest_harvesting_figure_GPa": 1.5, "e_C_per_m2": {"e14": 0.51, "e36": 0.53}, "d_pC_per_N": {"d14": 7.7, "d36": 7.8}, "elastic_constants_GPa": {"C11": 212, "C12": 115, "C13": 115, "C33": 210, "C44": 66.8, "C66": 67.2}}, "ground_state": {"method": "r²SCAN", "program": "dft", "energy_above_hull_meV_per_atom": 0, "magnetic_order": "none"}, "notes_on_the_results": {"notes": ["The longitudinal e is largest in size along (x, y, z) = (0.58, 0.58, 0.58), at +0.60 C/m². Of that, +0.16 comes from the electrons with the atoms held, and +0.44 from the atoms' shifts, to which the vibration at 180 cm⁻¹ (38% Sb, 37% Pt and 23% In, by kinetic energy) gives +0.56.", "A plate's most nearly longitudinal thickness vibration has a coupling k² of up to 0.7%, with the plate's normal along (x, y, z) = (0.58, 0.58, 0.58). Along it, the static permittivity with the cell held is 24.9, and the stiffness against stretching is 236 GPa. A shear thickness vibration's k² is up to 1.8%, with the normal along (x, y, z) = (0.70, 0.00, 0.71). Its motion is along (x, y, z) = (0.00, 1.00, 0.00), with an e of 0.52 C/m² in size and a stiffness at zero field of 67.0 GPa. The static permittivity along that normal is 24.9.", "In a film that its substrate holds in the plane, the transverse coefficient e₃₁,f, which is the charge on its faces for a stretch in the plane, is up to 0.58 C/m² in size, with the film's normal along (x, y, z) = (0.52, 0.52, 0.69). With that normal, e₃₁,f is −0.58 C/m² for a stretch along (x, y, z) = (0.71, −0.71, 0.00), against −0.46 for one across that. Of the −0.58, −0.16 comes from the electrons with the atoms held, and −0.42 from the atoms' shifts, to which the vibration at 179 cm⁻¹ (52% In and 39% Pt, by kinetic energy) gives −0.51. The harvesting figure e₃₁,f²/ε is up to 1.5 GPa, with the normal along (x, y, z) = (0.52, 0.52, 0.69), where the film's relative permittivity is 25.1.", "In size, the largest longitudinal d is 4.5 pC/N, along (x, y, z) = (0.58, 0.58, 0.58). The largest voltage coefficient g of a plate with electrodes on its faces, which is d over the free crystal's permittivity, both along its normal, is 19.9 mV m/N, along (x, y, z) = (0.58, 0.58, 0.58). The largest shear coefficient of any cut is 7.8 pC/N in size, with the field along c, and the shear in the plane normal to the field. The crystal isn't polar, so an equal pressure on all sides gives no polarisation."]}, "run_times": {"this_property": ["r²SCAN DFPT Γ-point phonons, permittivity and Born charges with their ground state (12 atoms, 5×5×5 k-mesh, further k-points of its own for the field's response): 1.8 min on 16 vCPUs (Intel Xeon).", "r²SCAN single point with Berry-phase polarisation (12 atoms, 8×8×8 k-mesh): 79 s on 4 vCPUs (Intel Xeon).", "r²SCAN single point with Berry-phase polarisation, 4 runs (12 atoms, 8×8×8 k-mesh): 36 to 54 s each on 16 vCPUs (Intel Xeon), summing to 2.9 min.", "Together these used 81 vCPU-minutes."]}}